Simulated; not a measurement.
{"formula": "RbRhS2", "space_group": "R-3m", "property": "spin–orbit splittings at the band edges", "method": {"name": "r²SCAN with spin–orbit coupling", "program": "dft", "known_error": "In our tests on 11 semiconductors with no atom heavier than tellurium, r²SCAN's split-off energies were typically 5% under the measured ones (in Carrier and Wei, arXiv:cond-mat/0403409), while its gaps are usually too narrow, and its spin splittings have had only one test against measurement (Sakano et al., arXiv:1205.3005)."}, "notes": ["The bands, and so the gap, were made self-consistent with spin–orbit coupling, with no atom moved.", "The crystal has an inversion, which with time reversal keeps every level twofold, so no band's spins are split.", "Coordinates of k are in the reciprocal axes of the conventional cell.", "The remaining notes are on the crystal's structure and ground state.", "The gap in r²SCAN is typically 20 to 30% too narrow, by our tests."], "values": {"r²SCAN_gap_without_the_coupling_eV": 1.28, "r²SCAN_gap_with_the_coupling_eV": 1.28, "valence_top_at": "near k = (0.14, 0, 1.31)", "conduction_bottom_at": "near k = (0.25, 0, 0.75)", "valence_spin_splitting_meV": 0, "valence_spin_splitting_coefficient_α_eV_Å": 0, "conduction_spin_splitting_meV": 0, "conduction_spin_splitting_coefficient_α_eV_Å": 0}, "structure": {"cell": {"a": 3.706, "c": 21.262}, "sites": [["Rb", "3a", 0, 0, 0], ["Rh", "3b", 0, 0, 0.5], ["S", "6c", 0, 0, 0.22]], "relaxed_in": "r²SCAN", "starting_structure": "a calculated one, made by putting other elements into a structure from the Materials Project or the Crystallography Open Database and relaxing it with the learned potential PET-OMat"}, "ground_state": {"method": "r²SCAN", "program": "dft", "energy_above_hull_meV_per_atom": 0, "magnetic_order": "none"}, "notes_on_the_results": {"notes": ["Without the coupling, neither edge is a threefold level that lies clear of the other bands, so no split-off energy is given."]}, "run_times": {"this_property": ["r²SCAN+SOC single point with band energies (4 atoms, 108 k-points, with a search for the band edges over many further k-points): 7 s on 4 vCPUs (AMD EPYC)."]}}